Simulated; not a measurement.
{"title": "Sc dissolved in Mo₂C", "series": ["Guests in Mo₂C, on the Mo site", "Sc in conducting carbides, on a metal's site"], "method": "Plane-wave PAW DFT in our DFT code, in a neutral periodic cell of the ideal crystal, of fixed size, at 0 K, with no zero-point energy or spin–orbit coupling. The learned potential PET-OMat-S 1.0 proposed starting structures, and gives none of the values. r²SCAN relaxed them with quicker settings: a 2×2×2 k-mesh, a smearing of 0.2 eV, coarser grids, larger cores for a host's late metals, and plane waves that fade out around 390 eV. r²SCAN's energies are single points at those structures, on a 6×6×5 mesh (interpolated from a coarser one) with that cutoff at 450 eV and a search for lower electronic and magnetic states, and are extrapolated from a smearing of 0.1 eV to none. PBEsol, RPBE and optB86b-vdW gave single points on the coarse mesh, with spin only where r²SCAN has moments and with those structures stretched to each one's own lattice, and take r²SCAN's correction for the mesh.", "definitions": "A solution energy is that of putting one guest atom in the crystal, and is positive where that costs energy. The guest comes from hexagonal close-packed Sc. A removed host atom goes to a reservoir at either of two limits. Each is where the host meets that pure element (body-centred cubic Mo; diamond) or, if that comes first, where the other element's vacancies cost nothing. Each method has its own limits, which are named as in r²SCAN. These are outer bounds, which ignore antisites, the host's other compounds and any that the guest would form. A relaxation volume is by how much the defect would swell the crystal at a fixed shape (which the bulk modulus also assumes), from the cell's pressure. The strain energy is roughly what that swelling would take off the solution energy, and hasn't been taken off. A route's highest saddle includes the making of any vacancy, and so is its activation energy in equilibrium, along its easiest direction. Routes and sites that aren't listed aren't compared, and may be lower.", "known_errors": "These solution energies haven't been checked against measurements. In compounds, activation energies were on average 51% off the measured ones, and 9 of 10 were too high. That misses our mark for the values. In tests, a final mesh 1.6 times as dense moved 9 solution energies by 0.03 eV on average (0.9% of their size, and 0.06 eV at most). Cells of twice the size moved 15 solution energies by 0.05 eV on average (1.4% of their size, and 0.19 eV at most). VASP in our DFT code's place moved 9 solution energies by 0.01 eV on average (0.3% of their size, and 0.03 eV at most).", "host": {"name": "Mo₂C", "structure": "anti-α-PbO₂ type", "space_group": "Pbcn (60)", "r²SCAN lattice constants, Å": [4.725, 6.052, 5.209], "r²SCAN bulk modulus, GPa": 308, "supercell": "144 sites, at least 12.05 Å from their images", "formation energy, eV per atom": {"r²SCAN": -0.17, "PBEsol": -0.2, "RPBE": -0.18, "optB86b-vdW": -0.19}, "r²SCAN mean Bader charges, e": {"Mo": 0.8, "C": -1.61}, "r²SCAN chemical potentials, in eV from the pure elements'": {"Mo-rich": {"Mo": 0.0, "C": -0.51}, "C-rich": {"Mo": -0.25, "C": 0.0}}}, "sites": {"on the Mo site": {"solution energy, eV": {"against pure Mo": {"r²SCAN": -1.08, "PBEsol": -0.85, "RPBE": -0.8, "optB86b-vdW": -0.95}, "Mo-rich": {"r²SCAN": -1.08, "PBEsol": -0.85, "RPBE": -0.8, "optB86b-vdW": -0.95}, "C-rich": {"r²SCAN": -1.33, "PBEsol": -1.15, "RPBE": -1.08, "optB86b-vdW": -1.23}}, "agreement": "r²SCAN, PBEsol, RPBE and optB86b-vdW put its value against pure Mo from -1.08 to -0.80 eV, a spread of 26% of r²SCAN's value.", "in r²SCAN": {"guest's nearest atoms' distances, Å": {"C": [2.18, 2.19, 2.2]}, "guest's Bader charge, e": 1.54, "guest's Bader volume, Å³": 9.3, "guest's moment, μB": 0.0, "relaxation volume, Å³": 3.4, "those distances in the perfect crystal, Å": {"C": [2.1, 2.1, 2.13]}, "guest's distance from the site, Å": 0.05, "largest move of a host atom, Å": 0.09, "strain energy of the fixed cell, eV": 0.01, "atoms around the guest (x y z from it, Å)": "C -1.29 -0.01 1.76; C -1.29 1.52 -0.92; C 1.16 -1.61 -0.94; Mo 2.33 1.52 0.84; Mo 2.29 -0.03 -1.80; Mo 2.35 -1.59 0.79; Mo -2.45 1.48 0.84; Mo -2.43 -1.55 0.85; Mo -0.06 1.47 2.63; Mo -0.09 1.50 -2.63; Mo -0.12 3.05 -0.01; Mo -0.06 -3.06 -0.02; Mo -0.08 -1.58 -2.63; Mo -0.13 -1.58 2.63; Mo -2.49 0.04 -1.80"}}}, "compared": {"Mo-rich": {"each route's highest saddle over the guest on its lowest site, eV": {"by Mo vacancies": {"r²SCAN": 5.09, "PBEsol": 5.64, "RPBE": 5.01, "optB86b-vdW": 5.36}}}, "C-rich": {"each route's highest saddle over the guest on its lowest site, eV": {"by Mo vacancies": {"r²SCAN": 4.84, "PBEsol": 5.34, "RPBE": 4.73, "optB86b-vdW": 5.08}}}}, "run_times": ["r²SCAN relaxation of the perfect supercell, in our DFT code (144 atoms): 133 s on 16 vCPUs (AMD EPYC).", "r²SCAN single points at the full cutoff, on the fine mesh with a search for lower electronic states, and on the coarse mesh, in our DFT code (144 atoms): 696 s on 32 vCPUs (AMD EPYC).", "single points in PBEsol, RPBE, optB86b-vdW, in our DFT code (144 atoms): 395 s on 8 vCPUs (AMD EPYC).", "relaxations of a reference crystal or molecule in each functional, in our DFT code, 8 runs (1 to 12 atoms): 5 to 66 s each on 8 vCPUs (AMD EPYC, Intel Xeon).", "a search for single sites' forms with the learned potential PET-OMat-S 1.0, which only proposes structures (144 atoms): 73 s on 4 vCPUs (AMD EPYC).", "r²SCAN relaxations of one site, in our DFT code (144 atoms): 248 s on 8 vCPUs (AMD EPYC 9755).", "r²SCAN single points at the full cutoff, on the fine mesh with a search for lower electronic states, and on the coarse mesh, in our DFT code (144 atoms): 50 s on one H100.", "single points in PBEsol, RPBE, optB86b-vdW, in our DFT code (144 atoms): 20 s on one H100."]}